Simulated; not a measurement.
{"formula": "FeNiPt3", "space_group": "C2/c", "property": "relaxed structure and formation energy", "method": {"name": "r²SCAN", "program": "our DFT code", "known_error": "On magnetic metals in our tests, it missed measured formation enthalpies by 0.08 eV per atom and volumes by 2% on average. Its competing phases and elements may have used any of our builds. Put on one zero, their energies agreed within 0.13 meV per atom in nine of ten, but about one magnetic run in fifty ended in another state."}, "notes": ["A learned potential took the relaxation's first steps, and DFT finished it. No distortion of lower symmetry was looked for, except any that an order of spins or orbitals brings, so the crystal may be unstable against one.", "The values with spin–orbit coupling rest on a further run, with no atom moved and the spins started along c. All the others leave it out. In our tests on six compounds, our DFT code and VASP differed by 0.01 eV per atom on average in the coupling's effect on the formation energy.", "The hull is built from a list of measured and predicted phases of these elements, in the same method. Most of those were relaxed by a learned potential and then loosely by DFT, which in a few left the potential's cell as it was.", "In our tests the cohesive energies of 22 transition metals missed by 0.4 eV per atom on average, and a compound carries its elements' errors in proportion.", "The states at the Fermi level are averaged over about 0.1 eV.", "A label such as Pt1 counts that element's sites, in the structure's order.", "The formation energy is relative to ferromagnetic bcc Fe, ferromagnetic fcc Ni and fcc Pt.", "Our list of phases has no other structure of this formula, so none was compared.", "r²SCAN puts the magnetic metals Cr, Fe and Co too low in energy beside many of their compounds, so one that has been made can seem unstable, most of all where that element is among its competing phases. In our tests, the formation energies of CoSb, Co₂P, Zr₂Co, HfCo₂, FeGe, FeSi and Cr₃Si lay about 0.1 to 0.2 eV per atom above measured ones, but those of Pt's alloys with Cr or Fe (CrPt₃, FePt, FePt₃ and Fe₃Pt) lay about as far below.", "r²SCAN can give a metal moments that are too large, or that the real one lacks, and can choose the wrong order."], "structure": {"cell": {"a": 4.592, "b": 13.866, "c": 4.573, "beta": 106.62}, "sites": [["Fe", "4e", 0, 0.152, 0.25], ["Ni", "4e", 0, 0.3502, 0.25], ["Pt", "4e", 0, 0.5551, 0.25], ["Pt", "4e", 0, 0.7477, 0.25], ["Pt", "4e", 0, 0.9422, 0.25]], "relaxed_in": "r²SCAN", "before_relaxation": {"source": "a calculated one from the Alexandria database", "space_group": "C2/c", "cell": {"a": 4.645, "b": 13.873, "c": 4.628, "beta": 107.38}, "sites": [["Fe", "4e", 0, 0.1523, 0.25], ["Ni", "4e", 0, 0.3493, 0.25], ["Pt", "4e", 0, 0.5545, 0.25], ["Pt", "4e", 0, 0.7485, 0.25], ["Pt", "4e", 0, 0.9434, 0.25]]}}, "values": {"formation_energy_eV_per_atom": -0.228, "energy_above_hull_meV_per_atom": 52, "cohesive_energy_eV_per_atom": 5.5, "band_gap_eV": 0.0, "states_at_fermi_level_per_eV_per_atom": 0.8, "unenhanced_sommerfeld_coefficient_mJ_per_K2_per_mol_of_atoms": 1.89, "density_g_per_cm3": 16.66, "volume_Å3_per_atom": 13.95, "magnetic_order": "ferromagnetic", "kind_of_order_is_decided_in_this_method": true, "net_moment_μB_per_formula_unit": 5.25, "formation_energy_with_spin_orbit_eV_per_atom": -0.215, "band_gap_with_spin_orbit_eV": 0.0, "states_at_fermi_level_with_spin_orbit_per_eV_per_atom": 0.85, "dimensions_of_bonding": 3, "is_polar": false, "nearest_neighbours_Å": {"Fe–Pt": 2.63, "Ni–Pt": 2.63}, "neighbours": {"Fe": "9 Pt at 2.63 to 2.91 Å and 3 Ni (2 at 2.74 and 1 at 2.75 Å) [cuboctahedron]", "Ni": "9 Pt at 2.63 to 2.84 Å and 3 Fe (2 at 2.74 and 1 at 2.75 Å) [cuboctahedron]", "Pt1": "3 Ni (2 at 2.64 and 1 at 2.84 Å), 2 Fe at 2.66 Å and 7 Pt at 2.67 to 2.78 Å [cuboctahedron]", "Pt2": "4 Fe (2 at 2.65 and 2 at 2.68 Å), 4 Ni (2 at 2.66 and 2 at 2.70 Å) and 4 Pt (1 at 2.67, 1 at 2.70 and 2 at 2.74 Å) [cuboctahedron]", "Pt3": "2 Ni at 2.63 Å, 3 Fe (2 at 2.63 and 1 at 2.91 Å) and 7 Pt at 2.70 to 2.79 Å [cuboctahedron]"}, "shortest_distances_of_other_pairs_Å": {"Fe–Fe": 3.86, "Ni–Ni": 3.9}, "lowest_mixture_of_other_formulas": [{"formula": "FeNiPt4", "space_group": "Cmmm", "share_of_atoms": 0.6, "formation_energy_eV_per_atom": -0.264, "structure_is_by_analogy": true}, {"formula": "FeNiPt2", "space_group": "P4/mmm", "share_of_atoms": 0.4, "formation_energy_eV_per_atom": -0.305, "structure_is_from": "the Materials Project"}], "energy_above_that_mixture_meV_per_atom": 52}, "run_times": {"relaxation_and_ground_state": ["The learned potential PET-OMat, first guess at the structure, which DFT may not use (10 atoms): 12 s on 4 vCPUs (AMD EPYC).", "Our DFT code, r²SCAN single point, 2 runs (10 atoms): 12 s (60 k-points, spin-polarised) and 14 s (336 k-points, light settings) on 4 vCPUs (AMD EPYC).", "Our DFT code, r²SCAN single point, 16 runs (spin-polarised): from 18 s (10 atoms, 384 k-points, light settings) to 90 s (20 atoms, 192 k-points, light settings) on 16 vCPUs, summing to 10 min.", "Our DFT code, r²SCAN relaxation, 4 runs (spin-polarised): from 36 s (20 atoms, 140 k-points, 6 steps) to 1.7 min (20 atoms, 324 k-points, 4 steps) on 16 vCPUs (AMD EPYC), summing to 3.9 min.", "Our DFT code, r²SCAN single point with band energies, 2 runs (10 atoms, 675 k-points, spin-polarised): 47 s (bands at 241 k-points) and 58 s (bands at 240 k-points) on 16 vCPUs (AMD EPYC).", "Our DFT code, r²SCAN single point with density of states (10 atoms, 160 k-points, 1,280-point k-mesh for the density of states, spin-polarised): 36 s on 16 vCPUs (AMD EPYC).", "Our DFT code, r²SCAN+SOC single point with density of states (10 atoms, 160 k-points, 1,280-point k-mesh for the density of states): 80 s on 16 vCPUs (AMD EPYC).", "Together these used 4.8 vCPU-hours."]}}